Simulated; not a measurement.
{"formula": "Fr2BeH4", "space_group": "Pnma", "property": "relaxed structure and formation energy", "method": {"name": "r²SCAN", "program": "dft", "known_error": "On compounds other than oxides and halides in our tests, it missed measured formation enthalpies by 0.06 eV per atom and volumes by 1.6% on average."}, "notes": ["The values with spin–orbit coupling rest on a further run, with no atom moved. All the others leave it out.", "The hull is built from a list of measured and predicted phases of these elements, in the same method. Most of those were relaxed by a learned potential and then loosely by DFT, which in a few left the potential's cell as it was.", "The formation energy leaves out zero-point energy, which matters with so much hydrogen.", "A label such as Fr1 counts that element's sites, in the structure's order.", "The formation energy is relative to bcc Fr (a calculated form, as the solid has never been made), hcp Be and H₂ molecules.", "Rough estimates, from structures that learned potentials relaxed, put some other structures of this formula higher, and DFT didn't calculate them.", "Nearly all the compounds of Fr from which the hull is built are copies of like elements' compounds, so a missing competing phase is likelier than usual.", "Francium has no stable isotope, so this crystal is radioactive.", "The gap in r²SCAN is typically 20 to 30% too narrow, by our tests."], "values": {"formation_energy_eV_per_atom": -0.332, "energy_above_hull_meV_per_atom": 0, "band_gap_eV": 4.52, "gap_is_direct": false, "least_direct_gap_eV": 4.55, "density_g_per_cm3": 5.27, "volume_Å3_per_atom": 20.65, "magnetic_order": "none", "formation_energy_with_spin_orbit_eV_per_atom": -0.334, "band_gap_with_spin_orbit_eV": 4.48, "least_direct_gap_with_spin_orbit_eV": 4.52, "dimensions_of_bonding": 3, "is_polar": false, "nearest_neighbours_Å": {"Be–H": 1.47, "Fr–H": 3.1}, "neighbours": {"Fr1": "9 H at 3.10 to 3.43 Å", "Fr2": "11 H at 3.18 to 3.63 Å and 2 Be at 3.46 and 3.54 Å (Be–Fr–Be 105°)", "Be": "4 H at 1.47 Å [BeH₄ tetrahedron]", "H1": "1 Be at 1.47 Å and 5 Fr at 3.11 to 3.43 Å", "H2": "1 Be at 1.47 Å and 5 Fr at 3.10 to 3.63 Å", "H3": "1 Be at 1.47 Å and 5 Fr at 3.16 to 3.31 Å"}, "lowest_mixture_of_other_formulas": [{"formula": "Fr3BeH5", "space_group": "I4/mcm", "share_of_atoms": 0.857, "formation_energy_eV_per_atom": -0.29, "structure_is_by_analogy": true}, {"formula": "BeH2", "space_group": "Ibam", "share_of_atoms": 0.143, "formation_energy_eV_per_atom": -0.09, "structure_is_from": "the Materials Project"}], "energy_above_that_mixture_meV_per_atom": -71}, "structure": {"cell": {"a": 8.561, "b": 6.206, "c": 10.882}, "sites": [["Fr", "4c", 0.011, 0.25, 0.1803], ["Fr", "4c", 0.3456, 0.25, 0.905], ["Be", "4c", 0.2502, 0.25, 0.5884], ["H", "4c", 0.1948, 0.25, 0.4603], ["H", "4c", 0.4213, 0.25, 0.5957], ["H", "8d", 0.1893, 0.0569, 0.6496]], "relaxed_in": "r²SCAN", "before_relaxation": {"source": "a guess, made by putting other elements into another crystal's structure, with its cell estimated from like compounds, by learned potentials and a fit to DFT's volumes", "space_group": "Pnma", "cell": {"a": 8.433, "b": 6.103, "c": 10.791}, "sites": [["Fr", "4c", 0.0136, 0.25, 0.1802], ["Fr", "4c", 0.3449, 0.25, 0.9047], ["Be", "4c", 0.2483, 0.25, 0.5878], ["H", "4c", 0.1915, 0.25, 0.457], ["H", "4c", 0.4242, 0.25, 0.596], ["H", "8d", 0.1861, 0.0501, 0.65]]}}, "notes_on_the_results": {"notes": ["DFT reaches this structure both by itself and after a learned potential has taken the relaxation's first steps. No distortion of lower symmetry was looked for, except any that an order of spins or orbitals brings, so the crystal may be unstable against one.", "The relaxed crystal is itself among the listed phases, one built by analogy with a form of Cs₂MgH₄.", "No moments survive from a start with parallel spins.", "The band gap is indirect, from Γ to a point near k = (0.22, 0, 0). At their nearest, the two edges' k-points lie 0.16 Å⁻¹ apart. The least direct gap lies at a point near k = (0.17, 0, 0). Here k is in the reciprocal axes of the conventional cell."]}, "run_times": {"relaxation_and_ground_state": ["The learned potential PET-MAD, first guess at the structure, which DFT may not use (28 atoms): 12 s on 4 vCPUs (AMD EPYC).", "r²SCAN single point, 3 runs (28 atoms): from 13 s (12 k-points) to 1.8 min (16 k-points, spin-polarised) on 4 vCPUs, summing to 3.2 min.", "r²SCAN single point (28 atoms, 72 k-points): 9 s on 16 vCPUs (AMD EPYC).", "r²SCAN relaxation, 2 runs (28 atoms): 27 s (12 k-points, 3 steps) and 59 s (16 k-points, 6 steps) on 16 vCPUs.", "r²SCAN single point with band energies, 2 runs (28 atoms, 24 k-points): 13 s (bands at 29 k-points) and 18 s (bands at 55 k-points) on 16 vCPUs (AMD EPYC).", "r²SCAN single point with band energies (28 atoms, 24 k-points, bands at 7 k-points): 31 s on 4 vCPUs (AMD EPYC).", "r²SCAN+SOC single point with band energies (28 atoms, 12 k-points, bands at 15 k-points): 76 s on 16 vCPUs (AMD EPYC).", "Together these used 70 vCPU-minutes."]}}